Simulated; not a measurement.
{"material": "amorphous SiO₂/largely crystalline HfO₂ with an oxide layer of 75% Sc and 25% P", "family": "dipole layers between amorphous silica and largely crystalline hafnia", "design": {"dopant": "P", "codopant": "Sc", "share": 75}, "added_cations_1e14_per_cm2": {"P": 1.81, "Sc": 5.44}, "method": "Learned potentials made this structure. NEP89 quenched the two films, and PET-MAD relaxed them, and then, with every mass set to 25 u, melted the middle of the stack at 5000 K, held it at 3200 K for 4.5 ps, cooled it to 1400 K in 9 ps and then to 100 K, and relaxed it. r²SCAN at 500 eV (PAW, Γ point, dipole correction) then relaxed it for up to 12 steps, towards 0.12 eV/Å. Atoms tagged 0 stayed where the potentials put them, and those tagged 2 moved as one body. The undoped stacks' and crystalline oxides' values were calculated beforehand in the DFT code, with the same PAW files. A threshold shift is the vacuum step of a blank, which is the same stack with a layer of HfO₂, less this stack's. In trials with P alone, no chain of bonds joined the silica to the hafnia in 3 of 16 cells. The shift of such a cell is that of two separate faces with the oxide between them, and not of a bonded gate stack.", "check_against_measurements": "This method missed its check: for six elements, differences between mean shifts were 0.32 V off, where 0.25 was allowed and predicting no change gives 0.44. That supports a large change's direction, and not its size. The other quantities are unchecked. No measured shift was compared for P. Measured with Sc alone, in other stacks: −0.05 V for a whole film of its oxide, with fixed charge taken out (Adachi et al., ECS Transactions 11(4), 157, 2007).", "limits": "There is no silicon channel, gate metal or fixed charge, and the layer was put at the interface by hand. The potentials have no explicit long-range electrostatics. PET-MAD's energies favour large dipoles more than r²SCAN's do, so it probably exaggerates differences between layers. The slab's free faces can set its gap. The melt's height is fixed by an assumed volume for each oxide, which the added thickness mostly repeats.", "note": "This is one small glass. Its step scatters from glass to glass by 0.6 to 1.2 V, depending on the layer, so only the mean of many is a prediction. A state's shares are as the DFT code divides it among the atoms, and another division would give other shares.", "zero_of_the_shifts": "The blank only adds HfO₂ to HfO₂, which should shift nothing, yet its vacuum step lies 0.26 ± 0.05 V from that of the stack with no layer, for an unknown cause. So the zero of these shifts is unsure by about that much, and those from the blank were mostly more negative than the measured ones. This layer's mean shift is negative from the blank and positive from the stack with no layer, so the calculation doesn't show which way it moves a threshold.", "threshold_shift_of_all_cells_V": {"mean": -0.219, "standard_error": 0.077, "cells": 128, "mean_from_the_stack_with_no_layer": 0.046}, "r2SCAN": {"vacuum_step_hafnia_less_silica_eV": -1.613, "slab_gap_eV": 3.983, "highest_filled_state_shares": {"Si": 0.01, "O": 0.94, "Hf": 0.01, "Sc": 0.04, "P": 0.0}, "lowest_empty_state_shares": {"Si": 0.0, "O": 0.39, "Hf": 0.52, "Sc": 0.09, "P": 0.0}, "threshold_shift_V": -0.014, "largest_force_left_eV_per_angstrom": 0.093, "dopants": {"P": {"effective_coordination_number": 3.98, "oxygen_bond_angstrom": 1.535, "share_of_its_oxygens_on_Si": 0.25, "share_of_its_oxygens_on_Hf": 0.38}, "Sc": {"effective_coordination_number": 4.6, "oxygen_bond_angstrom": 2.06, "share_of_its_oxygens_on_Si": 0.48, "share_of_its_oxygens_on_Hf": 0.52}}, "Si_O_Si_bridges": 41, "oxygens_on_one_Si": 14, "O_O_bonds": 0}, "structure_from_the_learned_potentials": {"cell_angstrom": [10.5, 10.5, 29.0], "elements": "Si Si O O Si O O Si O Si Si Si O O O O Si Si O O O O Si O O O O O Si O Si O O O O O Si O Si O Si O O O O O O O O O Si O Si Si Si Si O Si O O O O O Si Si O O O O O O Si O O O O O O Hf O O O O O Hf O O Hf O Hf O O Hf O O O Hf Hf O Hf Hf O O Hf O O O O Hf Hf O Hf Hf Hf O O O O Hf O O O O O O O Hf O Hf Hf O O Hf O O O O Hf Hf Hf O Hf O O O Sc O O O O O Sc P P O Sc O O Sc Sc Sc O O O O O", "tags": "1001111011100101110100101010010110101001110001111110100011100001001110101122122121122222211111211212222112122221212111122211111121222121212111221111111111111111111111", "positions_angstrom": [[7.19, 2.33, 15.054], [10.06, 7.42, 6.312], [2.42, 7.739, 7.45], [3.538, 8.261, 9.825], [3.71, 0.633, 14.522], [0.543, 3.46, 9.396], [6.261, 5.674, 10.206], [6.4, 3.985, 6.858], [5.573, 9.8, 10.611], [3.36, 1.495, 11.752], [0.692, 2.032, 12.686], [7.18, 6.887, 6.005], [9.618, 8.591, 7.363], [4.901, 1.935, 11.642], [2.889, 2.609, 8.374], [9.416, 9.582, 14.782], [10.367, 4.093, 10.72], [7.417, 4.536, 9.746], [6.654, 5.325, 5.915], [8.956, 4.785, 10.222], [2.307, 5.9, 5.654], [6.117, 7.909, 5.275], [4.883, 5.198, 11.001], [0.992, 3.598, 6.848], [4.203, 4.11, 9.989], [8.722, 7.001, 5.446], [7.453, 8.734, 13.465], [6.251, 1.048, 8.422], [8.091, 9.01, 7.728], [4.712, 4.584, 12.46], [3.432, 8.661, 8.3], [0.899, 5.027, 11.497], [2.606, 0.961, 10.446], [0.709, 1.144, 8.296], [6.916, 3.407, 10.824], [4.889, 4.062, 7.428], [9.07, 8.452, 13.66], [2.571, 5.163, 8.129], [4.986, 8.916, 5.9], [1.97, 8.465, 11.941], [1.679, 0.242, 9.286], [0.698, 0.436, 12.487], [0.806, 8.001, 5.408], [0.138, 6.085, 7.072], [6.625, 2.439, 6.277], [3.355, 0.388, 12.94], [7.307, 0.972, 11.041], [10.448, 7.824, 19.99], [10.115, 2.798, 11.765], [9.371, 6.974, 14.272], [3.368, 7.85, 11.364], [2.778, 10.134, 8.293], [0.684, 9.455, 11.723], [1.266, 2.675, 8.183], [3.678, 4.028, 8.494], [6.469, 0.862, 6.797], [3.497, 6.211, 11.117], [6.523, 2.19, 11.799], [6.905, 2.147, 13.405], [7.447, 4.266, 8.057], [7.717, 10.283, 6.741], [4.834, 8.659, 7.506], [3.55, 8.438, 5.213], [6.674, 0.091, 9.771], [1.484, 5.181, 6.903], [7.299, 7.582, 7.491], [2.249, 2.636, 12.327], [7.83, 9.566, 9.22], [2.755, 9.328, 17.987], [5.354, 0.035, 5.872], [4.513, 8.093, 12.438], [2.321, 7.546, 5.835], [6.12, 8.357, 16.418], [8.602, 7.786, 16.855], [3.745, 4.337, 23.736], [6.19, 7.832, 23.784], [10.424, 4.119, 19.514], [6.51, 6.08, 21.971], [7.627, 0.832, 22.251], [7.757, 9.772, 18.122], [3.789, 6.077, 21.775], [3.974, 2.182, 14.803], [5.22, 2.728, 17.964], [9.044, 9.579, 21.774], [7.628, 4.331, 22.257], [8.998, 7.832, 23.732], [3.744, 0.833, 23.726], [2.378, 7.829, 22.253], [6.185, 0.827, 23.776], [4.179, 6.166, 19.663], [5.233, 0.955, 19.949], [4.993, 10.093, 14.629], [1.458, 0.66, 18.003], [8.054, 5.695, 18.08], [8.992, 0.834, 23.728], [5.175, 4.308, 19.97], [4.077, 9.677, 19.628], [10.292, 6.08, 23.36], [2.618, 0.767, 19.898], [2.379, 4.331, 22.257], [5.043, 9.578, 23.355], [6.509, 2.582, 21.969], [1.264, 9.58, 21.973], [6.592, 0.947, 18.385], [2.494, 2.567, 17.992], [6.189, 4.327, 23.787], [2.711, 7.936, 20.166], [9.037, 2.585, 21.775], [5.041, 6.078, 23.363], [2.375, 0.832, 22.256], [3.788, 2.588, 21.777], [9.349, 5.998, 19.657], [7.63, 7.829, 22.257], [3.869, 2.61, 19.626], [1.26, 6.079, 21.966], [0.231, 9.464, 18.069], [7.872, 2.603, 18.229], [10.463, 1.014, 19.376], [9.226, 2.545, 19.731], [8.996, 4.337, 23.733], [3.792, 9.577, 21.771], [1.258, 2.58, 21.966], [5.23, 7.984, 19.424], [5.009, 10.285, 17.809], [0.17, 6.151, 18.118], [7.956, 7.756, 19.926], [4.257, 9.118, 16.32], [5.537, 5.903, 18.026], [10.291, 9.579, 23.362], [6.627, 4.259, 18.558], [0.94, 7.828, 23.783], [0.934, 0.832, 23.785], [5.04, 2.58, 23.362], [2.631, 4.258, 20.08], [0.939, 4.328, 23.783], [7.907, 4.333, 20.19], [3.748, 7.831, 23.725], [6.923, 7.502, 18.055], [10.29, 2.58, 23.36], [9.258, 9.546, 19.554], [7.945, 0.792, 20.126], [1.383, 7.774, 18.549], [6.514, 9.578, 21.963], [9.038, 6.082, 21.775], [0.18, 1.645, 16.599], [1.543, 4.487, 18.251], [3.692, 7.258, 15.75], [0.057, 4.122, 16.191], [6.346, 3.568, 15.673], [2.716, 6.179, 18.372], [2.777, 0.029, 15.709], [2.612, 4.834, 12.47], [2.558, 6.254, 15.528], [10.288, 2.737, 15.607], [7.046, 1.004, 16.015], [5.82, 9.445, 12.61], [8.818, 2.687, 15.132], [1.303, 6.931, 16.121], [4.405, 3.429, 16.169], [9.752, 6.38, 16.088], [7.835, 9.502, 15.905], [0.682, 9.774, 10.121], [2.916, 4.879, 16.197], [2.334, 5.949, 14.053], [0.596, 2.483, 14.272], [9.876, 8.7, 12.252]]}, "structure_after_r2SCAN": {"cell_angstrom": [10.5, 10.5, 29.0], "elements": "Si Si O O Si O O Si O Si Si Si O O O O Si Si O O O O Si O O O O O Si O Si O O O O O Si O Si O Si O O O O O O O O O Si O Si Si Si Si O Si O O O O O Si Si O O O O O O Si O O O O O O Hf O O O O O Hf O O Hf O Hf O O Hf O O O Hf Hf O Hf Hf O O Hf O O O O Hf Hf O Hf Hf Hf O O O O Hf O O O O O O O Hf O Hf Hf O O Hf O O O O Hf Hf Hf O Hf O O O Sc O O O O O Sc P P O Sc O O Sc Sc Sc O O O O O", "tags": "1001111011100101110100101010010110101001110001111110100011100001001110101122122121122222211111211212222112122221212111122211111121222121212111221111111111111111111111", "positions_angstrom": [[7.286, 2.313, 14.868], [10.06, 7.42, 6.312], [2.42, 7.739, 7.45], [3.524, 8.245, 9.813], [3.722, 0.69, 14.341], [0.503, 3.466, 9.354], [6.271, 5.673, 10.204], [6.4, 3.985, 6.858], [5.546, 9.728, 10.48], [3.305, 1.467, 11.636], [0.653, 1.97, 12.474], [7.18, 6.887, 6.005], [9.618, 8.591, 7.363], [4.854, 1.869, 11.551], [2.889, 2.609, 8.374], [9.631, 9.363, 14.469], [10.318, 4.113, 10.66], [7.398, 4.536, 9.713], [6.654, 5.325, 5.915], [8.912, 4.813, 10.208], [2.307, 5.9, 5.654], [6.117, 7.909, 5.275], [4.899, 5.205, 10.994], [0.992, 3.598, 6.848], [4.18, 4.117, 9.996], [8.722, 7.001, 5.446], [7.528, 8.655, 13.34], [6.251, 1.048, 8.422], [8.091, 9.01, 7.728], [4.739, 4.555, 12.432], [3.432, 8.661, 8.3], [0.855, 5.058, 11.4], [2.55, 0.893, 10.372], [0.709, 1.144, 8.296], [6.872, 3.326, 10.667], [4.889, 4.062, 7.428], [9.142, 8.251, 13.386], [2.571, 5.163, 8.129], [4.986, 8.916, 5.9], [1.948, 8.469, 11.89], [1.635, 0.19, 9.224], [0.554, 0.386, 12.25], [0.806, 8.001, 5.408], [0.138, 6.085, 7.072], [6.625, 2.439, 6.277], [3.157, 0.416, 12.85], [7.243, 0.892, 11.05], [10.607, 7.689, 19.497], [10.042, 2.812, 11.676], [9.403, 6.746, 13.919], [3.352, 7.849, 11.352], [2.778, 10.134, 8.293], [0.635, 9.374, 11.553], [1.266, 2.675, 8.183], [3.678, 4.028, 8.494], [6.469, 0.862, 6.797], [3.534, 6.217, 11.09], [6.466, 2.174, 11.702], [6.889, 2.216, 13.269], [7.447, 4.266, 8.057], [7.717, 10.283, 6.741], [4.834, 8.659, 7.506], [3.55, 8.438, 5.213], [6.666, 0.064, 9.722], [1.484, 5.181, 6.903], [7.299, 7.582, 7.491], [2.185, 2.631, 12.092], [7.858, 9.57, 9.216], [2.987, 9.094, 17.53], [5.354, 0.035, 5.872], [4.496, 8.136, 12.417], [2.321, 7.546, 5.835], [6.259, 8.236, 15.985], [8.758, 7.687, 16.47], [3.946, 4.166, 23.242], [6.391, 7.661, 23.29], [10.611, 3.953, 19.078], [6.711, 5.909, 21.478], [7.828, 0.661, 21.758], [7.933, 9.632, 17.694], [3.99, 5.906, 21.282], [4.094, 2.225, 14.532], [5.394, 2.502, 17.548], [9.244, 9.408, 21.281], [7.828, 4.16, 21.764], [9.198, 7.661, 23.239], [3.945, 0.662, 23.233], [2.579, 7.658, 21.76], [6.386, 0.656, 23.283], [4.358, 5.964, 19.177], [5.41, 0.773, 19.553], [5.014, 10.158, 14.327], [1.714, 0.478, 17.497], [8.254, 5.523, 17.516], [9.192, 0.663, 23.234], [5.374, 4.133, 19.445], [4.276, 9.482, 19.177], [10.492, 5.909, 22.867], [2.811, 0.597, 19.352], [2.579, 4.16, 21.764], [5.244, 9.407, 22.862], [6.71, 2.411, 21.476], [1.464, 9.41, 21.48], [6.768, 0.796, 17.99], [2.733, 2.49, 17.473], [6.39, 4.156, 23.294], [2.898, 7.757, 19.69], [9.238, 2.414, 21.282], [5.242, 5.907, 22.87], [2.576, 0.661, 21.762], [3.989, 2.417, 21.283], [9.49, 5.84, 19.181], [7.831, 7.658, 21.764], [4.07, 2.442, 19.158], [1.46, 5.908, 21.473], [0.465, 9.33, 17.579], [8.082, 2.422, 17.764], [10.654, 0.809, 18.954], [9.443, 2.362, 19.245], [9.196, 4.166, 23.24], [3.992, 9.406, 21.277], [1.459, 2.409, 21.472], [5.412, 7.786, 18.954], [5.207, 10.119, 17.407], [0.338, 5.98, 17.698], [8.113, 7.543, 19.445], [4.432, 9.006, 15.924], [5.689, 5.716, 17.506], [10.491, 9.408, 22.869], [6.833, 4.076, 17.99], [1.141, 7.657, 23.29], [1.135, 0.661, 23.291], [5.241, 2.409, 22.869], [2.83, 4.097, 19.616], [1.139, 4.157, 23.29], [8.083, 4.192, 19.674], [3.948, 7.66, 23.232], [7.067, 7.325, 17.598], [10.49, 2.41, 22.867], [9.487, 9.42, 19.058], [8.137, 0.646, 19.664], [1.562, 7.607, 18.068], [6.715, 9.408, 21.47], [9.238, 5.911, 21.281], [0.221, 1.567, 16.358], [1.684, 4.323, 17.814], [3.812, 7.179, 15.332], [0.172, 4.035, 15.902], [6.528, 3.564, 15.586], [2.89, 5.987, 17.9], [2.844, 0.118, 15.578], [2.575, 4.769, 12.279], [2.611, 6.262, 15.129], [10.367, 2.649, 15.356], [7.162, 0.909, 15.685], [5.912, 9.392, 12.438], [8.916, 2.636, 14.84], [1.412, 6.962, 15.806], [4.471, 3.456, 15.91], [9.834, 6.225, 15.76], [8.004, 9.404, 15.528], [0.663, 9.642, 9.954], [2.932, 4.832, 15.672], [2.26, 6.088, 13.666], [0.704, 2.37, 14.065], [9.824, 8.548, 11.936]]}, "run_times": ["melt and quench of 2 cells with the learned potential PET-MAD, 64 runs (166 atoms): 2,189 to 5,757 s each on 4 vCPUs (AMD EPYC, Intel Xeon).", "r²SCAN relaxation, 128 runs (166 atoms): 149 to 872 s each on 16 vCPUs (AMD EPYC, Intel Xeon).", "HSE06 single point, 4 runs (166 atoms): 520 to 951 s each on 16 vCPUs (AMD EPYC, Intel Xeon)."]}